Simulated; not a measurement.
{"formula": "NaNb6O15F", "space_group": "Amm2", "property": "surface energy and band edges", "of": {"face": "(0 1 0)", "terminations": ["O, with NaNb2O3F at 1.23 Å beneath it as cut", "O, with O at 0.18 Å and Nb2O3 at 0.50 Å beneath it as cut"]}, "method": {"name": "r²SCAN on a slab", "program": "dft"}, "notes": ["The cut parts a slightly buckled plane of atoms, and a face that ends in the whole plane can have very different values.", "The cut breaks 8.7 Nb–O (1.97 to 2.22 Å) and 5.2 Na–O (2.70 to 2.73 Å) bonds per nm², for the two new faces together.", "The slab's two sides differ, so its energy and stress are their means, and any pair of numbers is in the order of the terminations.", "The slab is bare and stoichiometric. A learned potential (PET-OMat) chose its cut.", "The remaining notes are on the crystal's structure and ground state.", "The gap in r²SCAN is typically 20 to 30% too narrow, by our tests."], "caution": "Some of these results are doubtful; see the notes after them.", "structure": {"cell": {"a": 3.891, "b": 10.347, "c": 14.726}, "sites": [["Na", "2a", 0, 0, 0], ["Nb", "2b", 0.5, 0, 0.1862], ["Nb", "2b", 0.5, 0, 0.4052], ["Nb", "4e", 0.5, 0.1794, 0.8471], ["Nb", "4e", 0.5, 0.1836, 0.593], ["O", "2a", 0, 0, 0.1822], ["O", "2b", 0.5, 0, 0.5417], ["O", "2b", 0.5, 0, 0.8917], ["O", "4d", 0, 0.1759, 0.5888], ["O", "4d", 0, 0.1767, 0.8647], ["O", "4e", 0.5, 0.1187, 0.2954], ["O", "4e", 0.5, 0.1325, 0.0906], ["O", "4e", 0.5, 0.1497, 0.7214], ["O", "4e", 0.5, 0.187, 0.4485], ["F", "2a", 0, 0, 0.4048]], "relaxed_in": "r²SCAN", "starting_structure": "a calculated one from the Materials Project", "slab": {"atoms": 69, "thickness_A": 15.5, "surface_cell": {"a": 3.89, "b": 14.73, "gamma": 90.0}}}, "values": {"mean_surface_energy_J_per_m2": null, "ionisation_energy_eV": null, "electron_affinity_eV": null}, "ground_state": {"method": "r²SCAN", "program": "dft", "energy_above_hull_meV_per_atom": 54, "magnetic_order": "none"}, "notes_on_the_results": {"notes": ["As cut, the slab has an electric field inside, from a polar cut or from charge that passes between its sides, and it wasn't relaxed. Another termination of this face needn't have one. Such a field tilts a slab's levels, and makes its energy depend on its thickness. So its figures are unreliable, and none is given as a value."], "on_the_method": {"known_error": "None applies, since it gives no value."}}, "run_times": {"this_property": ["The learned potential PET-OMat, first guess at the structure, which DFT may not use (23 atoms): 8 s on 4 vCPUs (AMD EPYC).", "The learned potential PET-OMat, screening and relaxations of candidate slabs, 5 runs (at most 128 atoms): from 2.0 min (1 face) to 12 min (12 faces) on 16 vCPUs, summing to 24 min.", "r²SCAN single point, 33 runs: from 14 s (46 atoms, 30 k-points) to 14 min (138 atoms, 42 k-points, cell with vacuum) on 16 vCPUs, summing to 2.0 h.", "r²SCAN single point, 8 runs: from 34 s (23 atoms, 48 k-points) to 66 s (46 atoms, 3×3×3 k-mesh) on 4 vCPUs (Intel Xeon), summing to 6.0 min.", "r²SCAN relaxation in a fixed cell, 4 runs (cell with vacuum): from 61 s (46 atoms, 10 k-points, 8 steps) to 3.6 min (115 atoms, 5 k-points, 12 steps) on 16 vCPUs (Intel Xeon), summing to 7.2 min.", "r²SCAN single point with band energies, 2 runs (12 k-points, bands at 21 k-points, cell with vacuum): 88 s (69 atoms) and 5.0 min (115 atoms) on 16 vCPUs (Intel Xeon).", "r²SCAN single point with band energies, 2 runs (23 atoms, bands at 1 k-point): 18 s (32 k-points) and 28 s (54 k-points) on 4 vCPUs (Intel Xeon).", "HSE06 single point with band energies (23 atoms, 54 k-points, bands at 2 k-points): 71 s on 16 vCPUs (Intel Xeon).", "HSE06 single point (46 atoms, 4 k-points, cell with vacuum): 91 s on 16 vCPUs (Intel Xeon).", "Together these used 43 vCPU-hours.", "These runs were for 11 cuts of its faces together."]}}